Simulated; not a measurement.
{"formula": "C14H12FNO2", "space_group": "Pc", "property": "spin–orbit splittings at the band edges", "method": {"name": "r²SCAN with spin–orbit coupling", "program": "dft", "known_error": "In our tests on 11 semiconductors with no atom heavier than tellurium, r²SCAN's split-off energies were typically 5% under the measured ones (in Carrier and Wei, arXiv:cond-mat/0403409), while its gaps are usually too narrow, and its spin splittings have had only one test against measurement (Sakano et al., arXiv:1205.3005)."}, "notes": ["The bands, and so the gap, were made self-consistent with spin–orbit coupling, with no atom moved.", "Coordinates of k are in the reciprocal axes of the conventional cell.", "The remaining notes are on the crystal's structure and ground state.", "In a crystal of molecules, the gap in r²SCAN+rVV10 was typically 35 to 45% narrower than by G₀W₀ in our tests."], "structure": {"cell": {"a": 13.068, "b": 6.975, "c": 6.174, "beta": 97.64}, "sites": [["C", "2a", 0, 0.1548, 0], ["C", "2a", 0.0189, 0.3174, 0.5929], ["C", "2a", 0.0958, 0.166, 0.932], ["C", "2a", 0.1051, 0.2492, 0.7282], ["C", "2a", 0.2197, 0.3579, 0.4861], ["C", "2a", 0.4435, 0.2517, 0.0462], ["C", "2a", 0.4498, 0.174, 0.842], ["C", "2a", 0.5282, 0.3259, 0.1775], ["C", "2a", 0.5453, 0.1711, 0.767], ["C", "2a", 0.6238, 0.3189, 0.1027], ["C", "2a", 0.6332, 0.2404, 0.8973], ["C", "2a", 0.8119, 0.1997, 0.9401], ["C", "2a", 0.9108, 0.2156, 0.8659], ["C", "2a", 0.9214, 0.2943, 0.6579], ["H", "2a", 0.0243, 0.3816, 0.4352], ["H", "2a", 0.1648, 0.1135, 0.0307], ["H", "2a", 0.1788, 0.7089, 0.8396], ["H", "2a", 0.1954, 0.5067, 0.4967], ["H", "2a", 0.3024, 0.352, 0.4807], ["H", "2a", 0.381, 0.1167, 0.7467], ["H", "2a", 0.5193, 0.3883, 0.3347], ["H", "2a", 0.5533, 0.8885, 0.108], ["H", "2a", 0.6912, 0.3788, 0.201], ["H", "2a", 0.7765, 0.3144, 0.5985], ["H", "2a", 0.8105, 0.8465, 0.6094], ["H", "2a", 0.9919, 0.904, 0.6595], ["O", "2a", 0.2023, 0.2555, 0.6777], ["O", "2a", 0.8381, 0.3462, 0.521], ["N", "2a", 0.7274, 0.2379, 0.8131], ["F", "2a", 0.351, 0.2531, 0.1221]], "relaxed_in": "r²SCAN+rVV10", "starting_structure": "a measured one from the Crystallography Open Database"}, "values": {"r²SCAN_gap_without_the_coupling_eV": 2.91, "r²SCAN_gap_with_the_coupling_eV": 2.91, "valence_top_at": "near k = (0.33, 0, 0)", "conduction_bottom_at": "zone-boundary point k = (0, 0.5, 0)", "valence_spin_splitting_meV": 0, "valence_spin_splitting_coefficient_α_eV_Å": "under 0.05", "conduction_spin_splitting_meV": 0, "conduction_spin_splitting_coefficient_α_eV_Å": "under 0.05"}, "ground_state": {"method": "r²SCAN+rVV10", "program": "dft", "energy_above_hull_meV_per_atom": 253, "magnetic_order": "none"}, "notes_on_the_results": {"notes": ["Without the coupling, neither edge is a threefold level that lies clear of the other bands, so no split-off energy is given.", "Spins at the valence edge: the band's two branches lie within 1 meV of each other. Near the zone-boundary point k = (0.5, 0, 0) they have no splitting that is linear in k, or one with a coefficient under 0.05 eV Å.", "Spins at the conduction edge: the band's two branches lie within 1 meV of each other. Near the zone-boundary point k = (0, 0.5, 0) they have no splitting that is linear in k, or one with a coefficient under 0.05 eV Å.", "The remaining notes are on the crystal's structure and ground state.", "Its volume ends 7% smaller than in the measured structure from which it began. The calculation leaves out thermal and zero-point expansion."]}, "run_times": {"this_property": ["r²SCAN single point, 2 runs (60 atoms): 15 s (24 k-points) and 28 s (72 k-points) on 16 vCPUs (Intel Xeon).", "r²SCAN single point with band energies, 2 runs (60 atoms, 24 k-points): 20 s (bands at 56 k-points) and 28 s (bands at 25 k-points) on 16 vCPUs.", "r²SCAN+SOC single point with band energies (60 atoms, 24 k-points, with a search for the band edges over many further k-points): 2.0 min on 16 vCPUs (AMD EPYC).", "Together these used 56 vCPU-minutes."]}}